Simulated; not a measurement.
{"formula": "Ag3CuS2", "space_group": "I4_1/amd", "property": "relaxed structure and ground state", "method": {"name": "r²SCANh", "program": "dft", "in_general": "The crystal is relaxed with density functional theory in a plane-wave PAW code, using r²SCANh, a hybrid of r²SCAN with a tenth of exact exchange, with spin. DFT starts from a learned potential's guess (PET-MAD or PET-OMat) where that lies near the starting structure, and from the starting structure too where the guess goes far. A few collinear magnetic orders are tried wherever a moment survives, and the relaxation keeps the starting symmetry unless such an order lowers it. All this is at 0 K, for perfectly ordered crystals, without zero-point energy, spin–orbit coupling, a Hubbard U or long-range dispersion forces. Here r²SCAN relaxes each crystal first and searches its magnetic orders. r²SCANh then relaxes it again on a coarser k-mesh, and its energy is corrected to the usual mesh by the change that r²SCAN shows between the two. That leaves an error of about 2 meV per atom in an insulator, and up to 20 in a metal. Where both functionals give a crystal no moments and a gap of over 0.15 eV, and r²SCAN shows that the coarser mesh displaces its structure, that is corrected in the same way."}, "structure": {"origin_choice": 2, "cell": {"a": 8.648, "c": 11.89}, "sites": [["Ag", "8c", 0, 0, 0], ["Ag", "16g", 0.3138, 0.5638, 0.875], ["Cu", "8e", 0, 0.25, 0.2214], ["S", "16h", 0, 0.0008, 0.2138]], "relaxed_in": "r²SCANh", "starting_structure": "a measured one from the Crystallography Open Database", "before_relaxation": {"space_group": "I4_1/amd", "origin_choice": 2, "cell": {"a": 8.671, "c": 11.757}, "sites": [["Ag", "8c", 0, 0, 0], ["Ag", "16g", 0.3119, 0.5619, 0.875], ["Cu", "8e", 0, 0.25, 0.2153], ["S", "16h", 0, 0.001, 0.2125]]}}, "values": {"volume_Å3_per_atom": 18.52, "density_g_per_cm3": 6.74, "formation_energy_eV_per_atom": -0.173, "band_gap_eV": 1.04, "least_direct_gap_eV": 1.04, "magnetic_order": "none"}, "measured": ["Measured at an unlisted temperature: a = 8.671 Å and c = 11.757 Å (Baker et al., Australian Journal of Chemistry, 1992; COD 9012598). The relaxed volume is 0.6% larger. In the measured cell, the relaxed fractional coordinates put every atom within 0.08 Å of its measured place."], "notes_on_the_results": {"notes": ["Relaxed Ag₃CuS₂: space group I4_1/amd, 24 atoms in the primitive cell, 18.52 Å³ per atom, 6.74 g/cm³", "Neighbours: Ag1 has 6 S (2 at 2.54 and 4 at 3.09 Å, the nearest two 180° apart) and 4 Ag at 3.14 Å [AgS₆ octahedron, uneven bonds, angles 82 to 98°]. Ag2 has 4 S (2 at 2.56 and 2 at 2.96 Å, the nearest two 146° apart), 2 Cu at 2.92 Å and 6 Ag (2 at 3.14, 2 at 3.17 and 2 at 3.22 Å). Cu has 2 S at 2.16 Å (175° apart) and 4 Ag at 2.92 Å. S has 1 Cu at 2.16 Å and 7 Ag (3 at 2.54 to 2.56 and 4 at 2.96 to 3.09 Å). The shortest Cu–Cu distance is 3.65 Å.", "Formation energy: −0.173 eV per atom, from fcc Ag (space group Fm-3m), fcc Cu (space group Fm-3m) and orthorhombic S₈ (space group Fddd).", "Magnetism: no moments. No lower state with moments came from a search in r²SCAN, or from a start with high spins in r²SCANh.", "r²SCAN had relaxed the crystal to 18.32 Å³ per atom.", "Band gap (r²SCANh): 1.04 eV, direct, at Γ. On this structure r²SCAN's gap is 0.51 eV, and direct."]}, "run_times": {"this_calculation": ["r²SCAN single point, 5 runs (24 atoms): from 9 s (3×3×3 k-mesh) to 37 s (128 k-points) on 4 vCPUs (AMD EPYC), summing to 1.9 min.", "r²SCAN relaxation (24 atoms, 75 k-points, 7 steps): 22 s on 16 vCPUs (AMD EPYC).", "r²SCANh single point, 2 runs (24 atoms, 3×3×3 k-mesh): 24 s and 68 s (spin-polarised) on 32 vCPUs.", "r²SCANh single point (24 atoms, 75 k-points): 1.9 min on 16 vCPUs (Intel Xeon).", "r²SCANh single point, 2 runs (24 atoms, 3×3×3 k-mesh): 59 s and 98 s (spin-polarised) on 32 vCPUs (AMD EPYC).", "PBEsol+U single point (24 atoms, 2×2×2 k-mesh, spin-polarised): 7 s on 4 vCPUs (AMD EPYC).", "r²SCANh relaxation (24 atoms, 3×3×3 k-mesh, 6 steps): 66 s on 32 vCPUs (AMD EPYC).", "r²SCAN single point with band energies (24 atoms, 75 k-points, bands at 59 k-points): 21 s on 16 vCPUs (Intel Xeon).", "r²SCAN single point with band energies (24 atoms, 75 k-points, bands at 3 k-points): 11 s on 4 vCPUs (AMD EPYC).", "Together these used 3.6 vCPU-hours."]}}